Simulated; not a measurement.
{"series": "Knocking atoms off bare Al(110), then modified (added F: 2 in the cell, or 2.2 per nm²), along the normal", "what_changes": "the kicked atoms", "about": "These values are gathered from the members' own records, and the series may have further members that aren't given here. A pair of members is compared in the methods that have both. The methods disagree on it if two put it in opposite orders, each by more than any stated margin, and it's otherwise too close to tell if one is within that margin. Signs are counted likewise. A percentage is null where the mean size is within the margin. Agreement between methods doesn't show that they're right.", "quantities": [{"quantity": "the least kick that takes it off, in eV", "methods_and_checks": ["Molecular dynamics in r²SCAN in VASP, on few k-points, with each threshold found to within 3%. Where surfaces are compared, each has one site, chosen for its few bonds to the host, and beside a foreign atom if any is. It needn't be the easiest site. A group's atoms all get the same velocity, and the threshold for a recoil of just one of them could be quite different. A sample was searched again in other functionals. Three thresholds in r²SCAN were checked against electron-beam damage. A threshold's largest part is the energy to free an atom, which was checked by 24 elements' cohesive energies, without zero-point or spin–orbit terms. In r²SCAN those are a mean of 0.36 eV (6%) off, and the differences between elements 0.51 eV (25%), of which 94% have the right sign. The three thresholds meet the marks that were set beforehand, but those differences miss theirs, of 20%, so a comparison between elemental solids is rough."], "members": [{"member": "AlF from atom 60, with 7 bonds to Al", "r²SCAN": 2.48}, {"member": "F from atom 64, with 1 bond to Al", "r²SCAN": 6.65}]}, {"quantity": "the frozen removal energy, in eV", "methods_and_checks": ["In VASP, on few k-points. The energy to take the kicked atoms far away with every atom frozen, theirs and the slab's, as single points on the r²SCAN structure. The slab and the free atoms are each neutral, and each the lowest that a few starting spins led to. The other methods start from r²SCAN's electronic states, and only rVV10 has long-range dispersion. Nothing relaxes, so it's more than a desorption energy. It can't be measured."], "members": [{"member": "AlF from atom 60, with 7 bonds to Al", "r²SCAN": 2.26, "r²SCAN+rVV10": 2.44, "PBEsol": 2.31, "RPBE": 1.68}, {"member": "F from atom 64, with 1 bond to Al", "r²SCAN": 5.48, "r²SCAN+rVV10": 5.51, "PBEsol": 5.71, "RPBE": 5.21}], "agreement": {"margin": 0.1, "all methods": {"on_each_member's_sign": {"agree": 2, "disagree": 0}, "on_each_pair's_order": {"agree": 1, "disagree": 0}}, "r²SCAN+rVV10 against r²SCAN": {"on_each_member's_sign": {"agree": 2, "disagree": 0}, "on_each_pair's_order": {"agree": 1, "disagree": 0}, "mean_difference": 0.105, "mean_absolute_difference_as_percent_of_the_mean_size": 2.7, "mean_absolute_difference_in_changes_between_members_as_percent_of_their_mean_size": 4.7}, "PBEsol against r²SCAN": {"on_each_member's_sign": {"agree": 2, "disagree": 0}, "on_each_pair's_order": {"agree": 1, "disagree": 0}, "mean_difference": 0.14, "mean_absolute_difference_as_percent_of_the_mean_size": 3.6, "mean_absolute_difference_in_changes_between_members_as_percent_of_their_mean_size": 5.6}, "RPBE against r²SCAN": {"on_each_member's_sign": {"agree": 2, "disagree": 0}, "on_each_pair's_order": {"agree": 1, "disagree": 0}, "mean_difference": -0.425, "mean_absolute_difference_as_percent_of_the_mean_size": 11.0, "mean_absolute_difference_in_changes_between_members_as_percent_of_their_mean_size": 9.6}}}]}